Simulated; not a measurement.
{"formula": "Mn3Ti3Sn2O16", "space_group": "Cm", "property": "altermagnetism and spin splitting", "method": {"name": "r²SCAN+U (U = 1.7 eV on Mn and 1.4 eV on Ti)", "program": "dft", "known_error": "Its classing of a given order agreed with a second analysis for all 137 antiferromagnets in our tests, so it is as sure as the calculated order and structure."}, "notes": ["The values leave out spin–orbit coupling.", "The remaining notes are on the crystal's structure and ground state.", "In our tests on oxides, the gap in r²SCAN with a U missed measured ones by 0.5 eV on average, and was about as often too wide as too narrow.", "r²SCAN+U can choose the wrong magnetic order, or give one to a crystal that really has none."], "structure": {"cell": {"a": 10.101, "b": 5.834, "c": 9.359, "beta": 91.56}, "sites": [["Mn", "2a", 0, 0, 0], ["Mn", "4b", 0.0861, 0.2535, 0.5], ["Ti", "2a", 0.3341, 0, 0.4971], ["Ti", "4b", 0.2508, 0.2511, 0.9976], ["Sn", "2a", 0.5073, 0, 0.2218], ["Sn", "2a", 0.844, 0, 0.7184], ["O", "2a", 0.0142, 0, 0.6053], ["O", "2a", 0.1648, 0, 0.4002], ["O", "2a", 0.164, 0, 0.8996], ["O", "2a", 0.3383, 0, 0.1037], ["O", "2a", 0.5117, 0, 0.6038], ["O", "2a", 0.653, 0, 0.3874], ["O", "2a", 0.6934, 0, 0.8743], ["O", "2a", 0.8428, 0, 0.1055], ["O", "4b", 0.0913, 0.2453, 0.1071], ["O", "4b", 0.2555, 0.2441, 0.6056], ["O", "4b", 0.4157, 0.2826, 0.8812], ["O", "4b", 0.4349, 0.2224, 0.38]], "relaxed_in": "r²SCAN+U (U = 1.7 eV on Mn and 1.4 eV on Ti)", "starting_structure": "a calculated one from the Alexandria database"}, "values": {"is_altermagnet": false, "largest_spin_moment_within_a_sphere_μB": 2.64}, "ground_state": {"method": "r²SCAN+U", "program": "dft", "energy_above_hull_meV_per_atom": 116, "magnetic_order": "antiferromagnetic"}, "notes_on_the_results": {"notes": ["In the calculated order, spins are parallel out to 5.01 Å, and opposed in all of the Mn2–Mn2 pairs at 5.05 Å and in 2/3 of the Mn1–Mn1 pairs at 5.83 Å. An element's sites are numbered as they come in the structure. The real crystal's pattern can be another.", "It isn't an altermagnet, since a translation takes one spin's atoms to the other's, which makes the two spins' bands the same at every k-point. None of the orders that were searched is one."]}}